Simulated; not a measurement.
{"formula": "BaAgF6", "space_group": "P-1", "property": "orbital make-up of the electronic states", "method": {"name": "r²SCAN, with Löwdin's projections of the states", "program": "our DFT code", "known_error": "In our tests on 61 crystals, our DFT code and VASP agreed within 0.05 eV on a centre and 1 point on a share nine times in ten, but another choice of orbitals often changes a share by 10 to 60% of itself, and typically moves a centre by 0.1 eV, or by 0.3 for an early metal's d and 0.7 for a metal's p."}, "notes": ["Our DFT code projects the states on free atoms' orbitals, made orthogonal by Löwdin's method, and our own script averages over energy, so counts and shares are approximate.", "A shell's centre is the mean energy of the middle 80% of its filled states, over all its element's atoms, and its marks are the means around their 10% and 90% points. Its count includes its share of the bonds, so a formally empty shell has one too.", "What a shell has below the lowest energy that is counted, as in the 2s bands of N, O and F, is left out, so its count can be short.", "Energies are from the valence-band top, and states are counted down to −12 eV, or −17 for Ba 5p. A shell may have gaps between its marks, so its centre is a mean and needn't be a level. Weight in a distant band can pull a mark far out, and the centre too.", "The shares of the highest filled and the lowest empty state are means over any states that are degenerate with them. Those within 0.3 eV can differ, since a flatter band nearby can outweigh that state.", "The rest of the states lies in shells that aren't named, such as most elements' outer s, or in no orbital, as between the atoms. Most metals' empty p shells aren't projected on, so their neighbours' counts and shares take in part of that weight.", "The empty d shell of Ba is projected on for the shares, and not for the counts.", "The d shell of Ba is wide enough to take in part of the neighbours' states, so its weight in the filled states can be too high.", "These states are calculated without spin–orbit coupling, which would split Ba 5p.", "The remaining notes are on the crystal's structure and ground state.", "r²SCAN can choose the wrong magnetic order, or give one to a crystal that really has none."], "caution": "The crystal's structure or ground state is in some doubt; see the notes after the results.", "values": {"filled_shells": {"Ag 4d": {"electrons_per_atom": 8.6, "centre_eV": -4.84, "lower_mark_eV": -6.5, "upper_mark_eV": -1.3}, "Ba 5p": {"electrons_per_atom": 6.0, "centre_eV": -9.31, "lower_mark_eV": -9.4, "upper_mark_eV": -8.2}, "F 2p": {"electrons_per_atom": 5.6, "centre_eV": -2.42, "lower_mark_eV": -5.0, "upper_mark_eV": -1.2}}, "shares_within_0.3_eV_of_the_valence_band_top_percent": {"F 2p": 64, "Ag 4d": 33, "Ba 5d": 1, "the rest": 2}, "shares_within_0.3_eV_of_the_conduction_band_bottom_percent": {"F 2p": 58, "Ag 4d": 38, "Ba 5d": 1, "the rest": 3}, "shares_of_the_highest_filled_state_percent": {"F 2p": 65, "Ag 4d": 32, "Ba 5d": 1, "the rest": 2}, "shares_of_the_lowest_empty_state_percent": {"F 2p": 56, "Ag 4d": 39, "Ba 5d": 2, "the rest": 3}}, "structure": {"cell": {"a": 4.713, "b": 5.075, "c": 4.982, "alpha": 96.56, "beta": 98.29, "gamma": 98.62}, "sites": [["Ag", "1d", 0.5, 0, 0], ["Ba", "1g", 0, 0.5, 0.5], ["F", "2i", 0.1587, 0.7696, 0.0613], ["F", "2i", 0.269, 0.0593, 0.6672], ["F", "2i", 0.433, 0.3439, 0.2427]], "relaxed_in": "r²SCAN", "starting_structure": "a calculated one from the Alexandria database"}, "ground_state": {"method": "r²SCAN", "program": "our DFT code", "energy_above_hull_meV_per_atom": 0, "magnetic_order": "antiferromagnetic"}, "notes_on_the_results": {"notes": ["The highest energy at which Ba 5p holds most of the states is −9.11 eV, and the next band begins 2.25 eV above that.", "The remaining notes are on the crystal's structure and ground state.", "Without a U, the gap in r²SCAN of a compound with moments on an open d shell can be several times too narrow."]}, "run_times": {"this_property": ["Our DFT code, r²SCAN single point with density of states, 2 runs (16 atoms, 126 k-points, 792-point k-mesh for the density of states, spin-polarised): 89 s to 1.9 min each on 16 vCPUs.", "Of these, the runs added for the analysis of the shells (methods run: r²SCAN) used 30 vCPU-minutes.", "Of these, the runs added for the analysis of the band edges (methods run: r²SCAN) used 24 vCPU-minutes.", "A calculation may also rest on runs that weren't added for it."]}}